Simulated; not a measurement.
{"formula": "AsI3", "space_group": "R-3", "property": "electric field gradients and quadrupole couplings", "method": {"name": "r²SCAN+rVV10", "program": "dft", "known_error": "In our tests on 74 crystals, 83 quadrupole couplings of various elements lay typically 10% from the measured ones, and within 25% four times in five, though small ones can be far off."}, "notes": ["The gradients are for atoms at rest. Vzz is the tensor's principal value of largest size. A coupling is the size of eQVzz/h, for the isotope's tabulated quadrupole moment Q (Stone, IAEA, INDC(NDS)-0833, 2021).", "Spin–orbit coupling is left out, which can move the gradients at and beside I. In our tests it moved some heavy elements' by next to nothing, and Bi's in Bi₂Se₃ by over half.", "The remaining notes are on the crystal's structure and ground state.", "In a crystal of molecules, the gap in r²SCAN+rVV10 was typically 35 to 45% narrower than by G₀W₀ in our tests.", "With spin–orbit coupling a gap in r²SCAN+rVV10 is usually too narrow, so it needn't be nearer the real one than the gap without."], "values": {"sites": {"As": {"Vzz_1e21_V_per_m2": -2.84, "asymmetry": 0.0, "isotope": "75As", "quadrupole_coupling_size_MHz": 21.3, "highest_NQR_line_MHz": 10.7}, "I": {"Vzz_1e21_V_per_m2": 61.1, "asymmetry": 0.61, "Vzz_axis": "towards a neighbouring As", "isotope": "127I", "quadrupole_coupling_size_MHz": 1016, "highest_NQR_line_MHz": 287}}}, "structure": {"cell": {"a": 7.156, "c": 20.42}, "sites": [["As", "6c", 0, 0, 0.1825], ["I", "18f", 0.0055, 0.325, 0.7495]], "relaxed_in": "r²SCAN+rVV10", "starting_structure": "a measured one from the Crystallography Open Database"}, "ground_state": {"method": "r²SCAN+rVV10", "program": "dft", "energy_above_hull_meV_per_atom": 0, "magnetic_order": "none"}, "notes_on_the_results": {"notes": ["By Löwdin's projections, I's p orbital along the axis of Vzz holds 1.40 electrons, and the two across it 1.85 each on average. These counts move charge from anions to cations, so they compare only between sites with like neighbours, and to about 0.03 electron. In our tests such counts followed large changes of a gradient, but not always those of about 10%.", "The remaining notes are on the crystal's structure and ground state.", "Its volume ends 6% smaller than in the measured structure from which it began. The calculation leaves out thermal and zero-point expansion."]}, "run_times": {"this_property": ["r²SCAN+rVV10 single point with electric field gradients (8 atoms, 162 k-points): 23 s on 4 vCPUs (AMD EPYC).", "r²SCAN+rVV10 single point (8 atoms, 162 k-points): 22 s on 4 vCPUs (AMD EPYC).", "Together these used 3.0 vCPU-minutes."]}}